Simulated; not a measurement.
{"formula": "Tl4UO5", "space_group": "I4/m", "property": "band gap", "method": {"name": "HSE06, without phonons or spin–orbit coupling, but for the values that name the coupling", "program": "dft", "known_error": "In our three tests on gaps that end in an empty f level, HSE06 without spin–orbit coupling lay 0 to 1.1 eV above the measured optical gap."}, "notes": ["The change that spin–orbit coupling makes to the gap is from HSE06 made self-consistent with it.", "Coordinates of k are in the reciprocal axes of the conventional cell."], "values": {"band_gap_eV": 2.48, "gap_type": "indirect", "valence_top_at": "zone-boundary point k = (0.5, 0.5, 0)", "conduction_bottom_at": "Γ", "least_direct_gap_eV": 2.77, "least_direct_gap_at": "zone-boundary point k = (0.5, 0.5, 0)", "band_gap_with_spin_orbit_eV": 2.32, "least_direct_gap_with_spin_orbit_eV": 2.6}, "structure": {"cell": {"a": 9.481, "c": 4.376}, "sites": [["Tl", "8h", 0.1939, 0.4053, 0], ["U", "2a", 0, 0, 0], ["O", "2b", 0, 0, 0.5], ["O", "8h", 0.1441, 0.8387, 0]], "relaxed_in": "r²SCAN", "starting_structure": "a guess, made by putting other elements into another crystal's structure, and relaxing or resizing it with learned potentials"}, "ground_state": {"method": "r²SCAN", "program": "dft", "energy_above_hull_meV_per_atom": 0, "band_gap_eV": 1.44, "band_gap_with_spin_orbit_eV": 1.2, "magnetic_order": "none"}, "run_times": {"this_property": ["HSE06 single point with band energies, 2 runs (10 atoms): 14 s (24 k-points, bands at 1 k-point) and 2.1 min (81 k-points, bands at 6 k-points) on 16 vCPUs.", "HSE06+SOC single point with band energies (10 atoms, 24 k-points, bands at 1 k-point): 2.4 min on 16 vCPUs (Intel Xeon).", "Together these used 77 vCPU-minutes."]}}